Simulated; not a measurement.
{"subject": "Diffusion of Ca along the Σ3 (111)[1-10] symmetric tilt boundary of Mo (bcc)", "series": ["Solutes and the host's own atoms diffusing along the Σ3 (111)[1-10] symmetric tilt boundary of Mo (bcc), in which the moving element changes", "Diffusion of Ca along grain boundaries of Mo (bcc), in which the boundary changes", "Diffusion of Ca along the Σ3 (111)[1-10] symmetric tilt boundary of metals, in which the host changes"], "method": "Plane-wave PAW r²SCAN, at a cutoff of 450 eV, with no spin–orbit coupling, zero-point energy, tunnelling or entropy. The periodic cell has 120 sites and one defect, 8.9 Å from its images. Its size is fixed, as are the atoms at its second boundary, 13.9 Å away. The perfect crystal's cell has 128 sites, and meshes that are about as dense. A learned potential proposed the defect's forms and the hops between them, some of several atoms at once, within about 4.5 Å of the boundary. An optimiser of ours then relaxed on r²SCAN's forces the forms that might be lowest, and the forms and saddles of the lowest routes, aiming at 0.03 eV/Å, on 6 k-points and with a Gaussian smearing of 0.25 eV. Those runs had no spin. It passed by those of the host's hops that the potential, corrected by the case's DFT results, put about 0.3 eV or more under their route's top. Hops in which atoms pass from site to site in a ring round the cell were left out. Each relaxed hop was traced from end to end, in steps that move no atom by more than about 1 Å, so a short one may have no points but its ends and its top. No frequencies were calculated. Each energy is a single point on 30 k-points, with a search for lower electronic states, extrapolated from a smearing of 0.15 eV. There the program solves a few k-points and interpolates to the rest, and the search's trials take a coarser mesh. The other methods are such single points on r²SCAN's deciding structures, on 30 k-points, scaled to their own volume of Mo: PBEsol (300 eV, lengths × 0.9932) and RPBE (300 eV, lengths × 1.008). Lengths, charges and moments are r²SCAN's. A route is a chain of hops that carries Ca on without end, at least partly along the named direction, and its migration barrier is its highest point over that defect's lowest form. A guest and its vacancy or extra atom travel together, within about half the cell's width, so routes on which they part are left out. Each activation energy counts from the lowest state in its own cell, so where the boundary binds the mover it can have a higher one than the crystal and still carry more. An activation energy adds the cost of forming that defect from the lowest state of Ca in the same cell, with the host's atoms taken from or given to the perfect crystal.", "known_errors": "In random cases without a gap, a second search, twice as hard and on another potential, changed the easiest direction's value by 0.03 eV on average (2% of the mean value), and by over 0.1 eV in 4 of 32, and the other direction's by 0.02 eV on average (1% of the mean value), and by over 0.1 eV in 3 of 32. In tests, mostly of metals' grain boundaries, a new search in a cell of about twice the area changed the easiest direction's value by 0.15 eV on average (8% of the mean value), and by over 0.1 eV in 7 of 12, and the other direction's by 0.13 eV on average (6% of the mean value), and by over 0.1 eV in 3 of 11. One ordered boundary or interface at 0 K isn't a real one, which is more disordered and has many routes.", "lab_check": "This sort missed its lab check, of activation energies in metals. Differences between guests in one metal were off by 0.41 eV, or 148% of their measured size. Differences between metals' self-diffusion were off by 0.50 eV, or 54% of their measured size. Most guests' measurements are of the triple product, which includes segregation, and were compared with the route's top over the guest in the perfect crystal. The median of three of our higher-energy boundaries stood for a polycrystal. Each was taken in its easiest direction, though a real polycrystal needs the harder ones too.", "clean_boundary": {"method": "r²SCAN", "crystal": "bcc", "sigma": 3, "disorientation_deg": 60.0, "energy_J_m2": 2.026, "excess_volume_A": 0.26, "work_of_separation_J_m2": 4.41, "roomiest_hole_radius_A": 2.1, "roomiest_hole_radius_in_the_bulk_A": 1.76, "repeat_in_coincidence_cells": 1, "found_by": "A search of 2,861 trials on interatomic potentials, ranked by the learned PET-MAD, varied the grains' slide, the boundary's number of atoms and its repeat, at the crystal's composition. r²SCAN relaxed the lowest candidates, and this is the lowest of those that ended soundly, or the simplest that ties with it. Another form lies within 3% of its energy."}, "in_the_perfect_crystal": [{"defect": "Ca on a site", "searched": {"PET-MAD": {"starts": 5, "forms": 1}, "r²SCAN": {"forms": 1}}, "forms": [{"form": "A", "Ca": {"neighbours_A": {"Mo": [2.81, 2.81, 2.81, 2.81, 2.81, 2.81, 2.81, 2.81, 3.17, 3.17, 3.17, 3.17, 3.17, 3.17]}, "next_atom_beyond_those_A": 4.47, "Voronoi_volume_A3": 16.8, "from_the_nearest_Mo_site_A": 0.0, "Bader_charge_e": 1.05}, "over_the_lowest_form_eV": {"r²SCAN": 0.0}}], "lowest_form_over_the_lowest_state_of_Ca_here_eV": {"r²SCAN": 0.0, "PBEsol": 0.0, "RPBE": 0.0}}, {"defect": "Ca in place of Mo, with one Mo vacancy", "searched": {"PET-MAD": {"starts": 25, "forms": 6, "paths": 15}, "r²SCAN": {"forms": 2, "paths": 2}}, "forms": [{"form": "A", "Ca": {"neighbours_A": {"Mo": [2.76, 2.76, 2.76, 2.97, 2.97, 2.97, 2.99, 2.99, 3.0, 3.2, 3.42, 3.42, 3.42]}, "next_atom_beyond_those_A": 4.02, "Voronoi_volume_A3": 19.8, "from_the_nearest_Mo_site_A": 0.49, "Bader_charge_e": 1.12}, "emptiest_Mo_site_before_it_was_emptied": {"neighbours_A": {"Mo": [2.73, 2.73, 2.73, 2.73, 2.73, 2.73, 2.73, 2.73, 3.15, 3.15, 3.15, 3.15, 3.15, 3.15]}, "next_atom_beyond_those_A": 4.46, "Voronoi_volume_A3": 15.6}, "nearest_atom_to_that_site_now_A": 2.24, "Ca_to_that_A": 2.24, "over_the_lowest_form_eV": {"r²SCAN": 0.0}}, {"form": "B", "Ca": {"neighbours_A": {"Mo": [2.81, 2.81, 2.81, 2.81, 2.81, 2.81, 2.82, 2.82, 3.16, 3.16, 3.16, 3.16, 3.18, 3.18]}, "next_atom_beyond_those_A": 4.45, "Voronoi_volume_A3": 16.8, "from_the_nearest_Mo_site_A": 0.02, "Bader_charge_e": 1.05}, "emptiest_Mo_site_before_it_was_emptied": {"neighbours_A": {"Mo": [2.73, 2.73, 2.73, 2.73, 2.73, 2.73, 2.73, 2.73, 3.15, 3.15, 3.15, 3.15, 3.15, 3.15]}, "next_atom_beyond_those_A": 4.46, "Voronoi_volume_A3": 15.6}, "nearest_atom_to_that_site_now_A": 2.66, "Ca_to_that_A": 4.44, "over_the_lowest_form_eV": {"r²SCAN": 0.66}}], "lowest_form_over_the_lowest_state_of_Ca_here_eV": {"r²SCAN": 2.42, "PBEsol": 2.42, "RPBE": 2.16}, "main_hops": [{"hop": 1, "between_forms": ["A", "A"], "atoms_that_move_A": [["Ca", 1.75]], "Ca_at_the_top": {"neighbours_A": {"Mo": [2.78, 2.78, 2.78, 2.78, 2.79, 2.79]}, "next_atom_beyond_those_A": 3.4, "Voronoi_volume_A3": 20.9, "Bader_charge_e": 1.13}, "top_over_its_two_ends_eV": {"r²SCAN": [0.24, 0.24]}, "top_over_the_lowest_form_eV": {"r²SCAN": 0.24}}, {"hop": 2, "between_forms": ["A", "B"], "atoms_that_move_A": [["Mo", 2.62]], "Mo_at_the_top": {"neighbours_A": {"Mo": [2.61, 2.69, 2.69, 2.72, 2.72, 2.8, 3.13, 3.14], "Ca": [3.08]}, "next_atom_beyond_those_A": 3.62, "Voronoi_volume_A3": 19.2, "Bader_charge_e": 0.02}, "top_over_its_two_ends_eV": {"r²SCAN": [1.67, 1.01]}, "top_over_the_lowest_form_eV": {"r²SCAN": 1.67}}], "lowest_route_in_any_direction": {"hops_in_a_repeat": 7, "repeat_A": 2.74, "highest_hop": 2, "migration_barrier_eV": {"r²SCAN": 1.67, "PBEsol": 1.55, "RPBE": 1.51}}}, {"defect": "Ca as an interstitial, or on a site beside an interstitial Mo atom", "not_calculated": "The learned potential put this defect's forms, and any routes that it found, over 1 eV above another's."}], "at_the_boundary": [{"defect": "Ca on a site", "searched": {"PET-MAD": {"starts": 25, "forms": 9}, "r²SCAN": {"forms": 3}}, "forms": [{"form": "A", "Ca": {"height_A": 0.01, "neighbours_A": {"Mo": [2.89, 2.89, 2.93, 2.94, 2.95, 2.96, 3.02, 3.02, 3.19, 3.19, 3.25, 3.26, 3.32, 3.33]}, "next_atom_beyond_those_A": 4.45, "Voronoi_volume_A3": 19.8, "from_the_nearest_Mo_site_A": 0.0, "Bader_charge_e": 1.17}, "over_the_lowest_form_eV": {"r²SCAN": 0.0}}, {"form": "B", "Ca": {"height_A": 1.4, "neighbours_A": {"Mo": [2.75, 2.76, 2.77, 2.98, 2.99, 3.02, 3.02, 3.03, 3.09, 3.29, 3.42]}, "next_atom_beyond_those_A": 3.47, "Voronoi_volume_A3": 19.1, "from_the_nearest_Mo_site_A": 0.51, "Bader_charge_e": 1.14}, "over_the_lowest_form_eV": {"r²SCAN": 0.08}}], "lowest_form_over_the_lowest_state_of_Ca_here_eV": {"r²SCAN": 0.0, "PBEsol": 0.0, "RPBE": 0.0}}, {"defect": "Ca in place of Mo, with one Mo vacancy", "searched": {"PET-MAD": {"starts": 261, "forms": 278, "paths": 380}, "r²SCAN": {"forms": 10, "paths": 4, "further_tops_looked_at": 5}}, "forms": [{"form": "A", "Ca": {"height_A": 0.01, "neighbours_A": {"Mo": [3.18, 3.18, 3.21, 3.22, 3.25, 3.26, 3.27, 3.27, 3.27, 3.71, 3.71, 3.75, 3.76, 3.8, 3.81, 3.84, 3.84]}, "next_atom_beyond_those_A": 4.57, "Voronoi_volume_A3": 25.2, "from_the_nearest_Mo_site_A": 1.22, "Bader_charge_e": 1.28}, "emptiest_Mo_site_before_it_was_emptied": {"height_A": 1.21, "neighbours_A": {"Mo": [2.44, 2.57, 2.66, 2.67, 2.67, 2.73, 2.87, 2.95, 3.05, 3.05, 3.05]}, "next_atom_beyond_those_A": 3.91, "Voronoi_volume_A3": 15.4}, "nearest_atom_to_that_site_now_A": 1.22, "Ca_to_that_A": 1.22, "over_the_lowest_form_eV": {"r²SCAN": 0.0}}, {"form": "B", "Ca": {"height_A": 1.39, "neighbours_A": {"Mo": [2.76, 2.78, 2.79, 2.92, 2.99, 2.99, 3.02, 3.05, 3.05, 3.25, 3.37, 3.45]}, "next_atom_beyond_those_A": 3.49, "Voronoi_volume_A3": 19.0, "from_the_nearest_Mo_site_A": 0.53, "Bader_charge_e": 1.14}, "emptiest_Mo_site_before_it_was_emptied": {"height_A": 1.22, "neighbours_A": {"Mo": [2.44, 2.57, 2.66, 2.67, 2.67, 2.74, 2.83, 2.96, 3.05, 3.05, 3.05]}, "next_atom_beyond_those_A": 3.89, "Voronoi_volume_A3": 15.4}, "nearest_atom_to_that_site_now_A": 1.94, "Ca_to_that_A": 5.08, "over_the_lowest_form_eV": {"r²SCAN": 0.76}}, {"form": "C", "Ca": {"height_A": 0.05, "neighbours_A": {"Mo": [2.85, 2.89, 2.93, 2.95, 2.96, 2.99, 3.0, 3.02, 3.22, 3.22, 3.24, 3.33, 3.37]}, "next_atom_beyond_those_A": 4.4, "Voronoi_volume_A3": 20.6, "from_the_nearest_Mo_site_A": 0.1, "Bader_charge_e": 1.15}, "emptiest_Mo_site_before_it_was_emptied": {"height_A": 1.92, "neighbours_A": {"Mo": [2.66, 2.67, 2.67, 2.73, 2.74, 2.75, 2.76, 3.11, 3.18, 3.18, 3.19, 3.22, 3.29]}, "next_atom_beyond_those_A": 3.83, "Voronoi_volume_A3": 17.0}, "nearest_atom_to_that_site_now_A": 2.41, "Ca_to_that_A": 3.12, "over_the_lowest_form_eV": {"r²SCAN": 2.13}}, {"form": "D", "Ca": {"height_A": 1.29, "neighbours_A": {"Mo": [2.71, 2.75, 2.91, 2.95, 3.0, 3.1, 3.13, 3.18, 3.32, 3.39]}, "next_atom_beyond_those_A": 3.45, "Voronoi_volume_A3": 21.4, "from_the_nearest_Mo_site_A": 0.66, "Bader_charge_e": 1.17}, "emptiest_Mo_site_before_it_was_emptied": {"height_A": 0.01, "neighbours_A": {"Mo": [2.73, 2.74, 2.83, 2.85, 2.86, 2.87, 2.95, 2.96, 3.11, 3.12, 3.19, 3.22, 3.29, 3.31]}, "next_atom_beyond_those_A": 4.46, "Voronoi_volume_A3": 18.1}, "nearest_atom_to_that_site_now_A": 2.72, "Ca_to_that_A": 2.72, "over_the_lowest_form_eV": {"r²SCAN": 2.15}}], "lowest_form_over_the_lowest_state_of_Ca_here_eV": {"r²SCAN": 0.37, "PBEsol": 0.41, "RPBE": 0.21}, "main_hops": [{"hop": 1, "between_forms": ["C", "D"], "atoms_that_move_A": [["Ca", 2.62]], "Ca_at_the_top": {"height_A": 0.56, "neighbours_A": {"Mo": [2.6, 2.66, 2.84, 2.9, 2.99, 3.01]}, "next_atom_beyond_those_A": 3.5, "Voronoi_volume_A3": 23.7, "Bader_charge_e": 1.15}, "top_over_its_two_ends_eV": {"r²SCAN": [0.65, 0.62]}, "top_over_the_lowest_form_eV": {"r²SCAN": 2.77}}, {"hop": 2, "between_forms": ["B", "D"], "atoms_that_move_A": [["Mo", 2.69]], "Mo_at_the_top": {"height_A": 0.8, "neighbours_A": {"Mo": [2.41, 2.57, 2.58, 2.67]}, "next_atom_beyond_those_A": 3.1, "Voronoi_volume_A3": 20.9, "Bader_charge_e": 0.07}, "top_over_its_two_ends_eV": {"r²SCAN": [2.03, 0.64]}, "top_over_the_lowest_form_eV": {"r²SCAN": 2.79}}], "lowest_route_along_[1-10]": {"hops_in_a_repeat": 12, "repeat_A": {"[1-10]": 2.23, "[11-2]": 3.86}, "highest_hop": 2, "migration_barrier_eV": {"r²SCAN": 2.79, "PBEsol": 2.83, "RPBE": 2.78}}, "lowest_route_along_[11-2]": {"hops_in_a_repeat": 12, "repeat_A": {"[1-10]": 2.23, "[11-2]": 3.86}, "highest_hop": 2, "migration_barrier_eV": {"r²SCAN": 2.79, "PBEsol": 2.83, "RPBE": 2.78}}}, {"defect": "Ca as an interstitial, or on a site beside an interstitial Mo atom", "searched": {"PET-MAD": {"starts": 208, "forms": 91, "paths": 1017}, "r²SCAN": {"forms": 16, "paths": 5, "further_tops_looked_at": 50}}, "forms": [{"form": "A", "Ca": {"height_A": 0.01, "neighbours_A": {"Mo": [2.81, 2.81, 2.9, 2.95, 3.0, 3.01, 3.01, 3.02, 3.1, 3.18, 3.23, 3.26, 3.29, 3.52, 3.58]}, "next_atom_beyond_those_A": 4.18, "Voronoi_volume_A3": 19.4, "from_the_nearest_Mo_site_A": 0.13, "Bader_charge_e": 1.15}, "Mo_atom_farthest_off_a_site": {"height_A": 0.12, "neighbours_A": {"Mo": [2.32, 2.37, 2.62, 2.68, 2.71, 2.86, 2.94, 2.98, 3.0, 3.02], "Ca": [2.81]}, "next_atom_beyond_those_A": 3.68, "Voronoi_volume_A3": 14.5, "from_the_nearest_Mo_site_A": 1.8}, "Ca_to_that_A": 2.81, "host_atoms_well_off_their_sites": 1, "over_the_lowest_form_eV": {"r²SCAN": 0.0}}, {"form": "B", "Ca": {"height_A": 0.01, "neighbours_A": {"Mo": [2.8, 2.82, 2.91, 2.95, 2.98, 3.02, 3.02, 3.03, 3.09, 3.19, 3.24, 3.25, 3.28, 3.51, 3.59]}, "next_atom_beyond_those_A": 4.18, "Voronoi_volume_A3": 19.5, "from_the_nearest_Mo_site_A": 0.12, "Bader_charge_e": 1.15}, "Mo_atom_farthest_off_a_site": {"height_A": 0.14, "neighbours_A": {"Mo": [2.32, 2.38, 2.63, 2.67, 2.69, 2.89, 2.95, 2.98, 3.0, 3.0], "Ca": [2.82]}, "next_atom_beyond_those_A": 3.7, "Voronoi_volume_A3": 14.6, "from_the_nearest_Mo_site_A": 1.8}, "Ca_to_that_A": 2.82, "host_atoms_well_off_their_sites": 1, "over_the_lowest_form_eV": {"r²SCAN": 0.0}}, {"form": "C", "Ca": {"height_A": 0.01, "neighbours_A": {"Mo": [2.79, 2.83, 2.85, 2.97, 2.97, 3.01, 3.02, 3.05, 3.09, 3.17, 3.19, 3.29, 3.29, 3.55, 3.59]}, "next_atom_beyond_those_A": 4.18, "Voronoi_volume_A3": 19.4, "from_the_nearest_Mo_site_A": 0.15, "Bader_charge_e": 1.15}, "Mo_atom_farthest_off_a_site": {"height_A": 0.08, "neighbours_A": {"Mo": [2.32, 2.36, 2.62, 2.67, 2.79, 2.82, 2.91, 2.98, 2.99, 3.01], "Ca": [2.79]}, "next_atom_beyond_those_A": 3.72, "Voronoi_volume_A3": 14.5, "from_the_nearest_Mo_site_A": 1.83}, "Ca_to_that_A": 2.79, "host_atoms_well_off_their_sites": 1, "over_the_lowest_form_eV": {"r²SCAN": 0.01}}, {"form": "D", "Ca": {"height_A": 0.0, "neighbours_A": {"Mo": [2.4, 2.4, 2.73, 2.74, 2.75, 2.89, 2.89, 2.91, 2.92, 2.99, 3.0]}, "next_atom_beyond_those_A": 3.79, "Voronoi_volume_A3": 15.2, "from_the_nearest_Mo_site_A": 1.91, "Bader_charge_e": 0.86}, "over_the_lowest_form_eV": {"r²SCAN": 2.09}}], "lowest_form_over_the_lowest_state_of_Ca_here_eV": {"r²SCAN": 1.21, "PBEsol": 1.19, "RPBE": 1.14}, "main_hops": [{"hop": 1, "between_forms": ["B", "D"], "atoms_that_move_A": [["Mo", 2.6], ["Ca", 2.5]], "Ca_at_the_top": {"height_A": 0.05, "neighbours_A": {"Mo": [2.53, 2.54, 2.6, 2.63, 2.63, 2.82, 2.93, 3.14]}, "next_atom_beyond_those_A": 3.21, "Voronoi_volume_A3": 16.9, "Bader_charge_e": 0.91}, "top_over_its_two_ends_eV": {"r²SCAN": [2.5, 0.41]}, "top_over_the_lowest_form_eV": {"r²SCAN": 2.5}}, {"hop": 2, "between_forms": ["A", "D"], "atoms_that_move_A": [["Mo", 2.59], ["Ca", 2.49]], "Ca_at_the_top": {"height_A": 0.04, "neighbours_A": {"Mo": [2.53, 2.54, 2.61, 2.62, 2.63, 2.82, 2.92, 3.14]}, "next_atom_beyond_those_A": 3.21, "Voronoi_volume_A3": 16.9, "Bader_charge_e": 0.91}, "top_over_its_two_ends_eV": {"r²SCAN": [2.5, 0.41]}, "top_over_the_lowest_form_eV": {"r²SCAN": 2.5}}], "lowest_route_along_[1-10]": {"hops_in_a_repeat": 6, "repeat_A": {"[1-10]": 2.23, "[11-2]": 3.86}, "highest_hop": 2, "migration_barrier_eV": {"r²SCAN": 2.5, "PBEsol": 2.44, "RPBE": 2.51}}, "lowest_route_along_[11-2]": {"hops_in_a_repeat": 6, "repeat_A": {"[1-10]": 2.23, "[11-2]": 3.86}, "highest_hop": 2, "migration_barrier_eV": {"r²SCAN": 2.5, "PBEsol": 2.44, "RPBE": 2.51}}}], "result": {"in the perfect crystal": {"carried_in_r²SCAN_by": "Ca in place of Mo, with one Mo vacancy", "activation_energy_eV": {"r²SCAN": 4.1, "PBEsol": 3.98, "RPBE": 3.67}}, "along [1-10]": {"carried_in_r²SCAN_by": "Ca in place of Mo, with one Mo vacancy", "activation_energy_eV": {"r²SCAN": 3.15, "PBEsol": 3.24, "RPBE": 2.99}}, "along [11-2]": {"carried_in_r²SCAN_by": "Ca in place of Mo, with one Mo vacancy", "activation_energy_eV": {"r²SCAN": 3.15, "PBEsol": 3.24, "RPBE": 2.99}}, "segregation_energy_eV_negative_if_bound": {"r²SCAN": -1.28, "PBEsol": -1.04, "RPBE": -1.18}, "easiest_top_over_the_lowest_state_in_the_perfect_crystal_eV": {"r²SCAN": 1.87, "PBEsol": 2.2, "RPBE": 1.8}, "easiest_direction_less_the_perfect_crystal_eV": {"r²SCAN": -0.94, "PBEsol": -0.74, "RPBE": -0.68}, "agreement": "The methods agree on the sign. In r²SCAN, PBEsol and RPBE the activation energy is lower along the boundary. They span 0.26 eV, or 28% of the largest.", "with_the_segregation_energy_counted": {"about": "That difference plus the segregation energy is the change in the activation energy of the flux of Ca, while it's dilute and in equilibrium with the perfect crystal. A strongly bound one soon fills its sites, and then gains less.", "easiest_direction_less_the_perfect_crystal_eV": {"r²SCAN": -2.22, "PBEsol": -1.78, "RPBE": -1.87}, "agreement": "The methods agree on the sign. In r²SCAN, PBEsol and RPBE that flux has a lower activation energy along the boundary. They span 0.44 eV, or 20% of the largest."}, "log10_rates": {"about": "The common logarithm of (kT/h) exp(−E/kT), per second, with that activation energy as E. The prefactor is assumed, and entropies and correlation are left out, so it may be off by a few powers of ten.", "at_100_C": {"easiest direction": {"r²SCAN": -29.7, "PBEsol": -30.9, "RPBE": -27.5, "spread": 3.4}, "perfect crystal": {"r²SCAN": -42.5, "PBEsol": -40.9, "RPBE": -36.7, "spread": 5.8}}, "at_400_C": {"easiest direction": {"r²SCAN": -10.4, "PBEsol": -11.1, "RPBE": -9.2, "spread": 1.9}, "perfect crystal": {"r²SCAN": -17.5, "PBEsol": -16.7, "RPBE": -14.3, "spread": 3.2}}}}, "structures": {"of": "Ca in place of Mo, with one Mo vacancy, at the boundary, relaxed in r²SCAN", "cell_A": [[8.9117, 0.0, 0.0], [4.4559, 7.7178, 0.0], [0.0, 0.0, 27.8113]], "boundary_at_z_A": 13.91, "symbols": "Mo Mo Mo Mo Mo Mo Mo Mo Mo Mo Mo Mo Mo Mo Mo Mo Mo Mo Mo Mo Mo Mo Mo Mo Mo Mo Mo Mo Mo Mo Mo Mo Mo Mo Mo Mo Mo Mo Mo Mo Mo Mo Mo Mo Mo Mo Mo Mo Mo Mo Mo Mo Mo Mo Mo Mo Mo Mo Mo Mo Mo Mo Mo Mo Mo Mo Mo Mo Mo Mo Mo Mo Mo Mo Mo Mo Mo Mo Mo Mo Mo Mo Mo Mo Mo Mo Mo Mo Mo Mo Mo Mo Mo Mo Mo Mo Mo Mo Mo Mo Mo Mo Mo Mo Mo Mo Mo Mo Mo Mo Mo Mo Mo Mo Mo Mo Mo Mo Ca", "lowest_form_A": [[3.34, 1.93, 0.01], [1.06, 0.78, 1.22], [5.52, 3.34, 1.92], [5.62, 3.09, 25.91], [1.17, 0.51, 26.6], [5.57, 5.79, 0.01], [3.29, 4.64, 1.22], [7.74, 7.2, 1.92], [7.85, 6.95, 25.91], [3.4, 4.37, 26.6], [7.8, 1.93, 0.01], [5.51, 0.78, 1.22], [9.97, 3.34, 1.92], [10.08, 3.09, 25.91], [5.63, 0.51, 26.6], [10.03, 5.79, 0.01], [7.74, 4.64, 1.22], [12.2, 7.2, 1.92], [12.31, 6.95, 25.91], [7.85, 4.37, 26.6], [3.29, 2.06, 2.86], [1.07, 0.76, 3.79], [5.52, 3.33, 4.67], [3.3, 2.04, 5.58], [1.07, 0.74, 6.5], [5.53, 3.31, 7.43], [3.32, 2.02, 8.33], [1.08, 0.73, 9.19], [5.54, 3.29, 10.21], [3.36, 2.02, 11.07], [1.08, 0.71, 11.82], [2.74, 1.58, 13.92], [5.6, 3.14, 17.62], [1.14, 0.58, 16.01], [3.42, 1.89, 16.76], [1.15, 0.56, 18.63], [3.39, 1.85, 19.5], [5.61, 3.12, 20.39], [1.16, 0.54, 21.33], [3.39, 1.82, 22.24], [5.62, 3.1, 23.15], [1.16, 0.53, 24.03], [3.4, 1.8, 24.97], [5.52, 5.91, 2.86], [3.3, 4.61, 3.79], [7.75, 7.19, 4.68], [5.52, 5.89, 5.58], [3.3, 4.6, 6.5], [7.76, 7.17, 7.4], [5.53, 5.86, 8.33], [3.31, 4.58, 9.24], [7.76, 7.15, 10.07], [5.54, 5.8, 11.07], [3.31, 4.56, 12.01], [7.84, 7.09, 12.64], [5.57, 6.49, 13.89], [7.88, 6.98, 15.16], [3.36, 4.45, 15.84], [5.6, 5.66, 16.75], [7.82, 7.01, 17.74], [3.38, 4.42, 18.59], [5.61, 5.69, 19.49], [7.84, 6.98, 20.42], [3.39, 4.4, 21.32], [5.62, 5.67, 22.24], [7.85, 6.96, 23.15], [3.39, 4.39, 24.04], [5.62, 5.66, 24.97], [7.74, 2.05, 2.86], [5.52, 0.75, 3.79], [9.98, 3.33, 4.68], [7.75, 2.04, 5.58], [5.53, 0.74, 6.5], [9.99, 3.31, 7.4], [7.75, 2.02, 8.33], [5.53, 0.72, 9.23], [9.99, 3.28, 10.09], [7.72, 2.02, 11.06], [5.54, 0.69, 11.98], [10.0, 3.33, 12.66], [8.4, 1.58, 13.93], [10.05, 3.24, 15.19], [5.59, 0.58, 15.81], [7.78, 1.89, 16.76], [10.06, 3.14, 17.75], [5.6, 0.56, 18.59], [7.82, 1.85, 19.5], [10.06, 3.12, 20.42], [5.61, 0.55, 21.32], [7.84, 1.82, 22.24], [10.07, 3.1, 23.15], [5.62, 0.53, 24.04], [7.85, 1.8, 24.97], [9.97, 5.91, 2.86], [7.75, 4.61, 3.79], [12.21, 7.19, 4.68], [9.98, 5.89, 5.58], [7.75, 4.6, 6.5], [12.21, 7.17, 7.4], [9.99, 5.88, 8.31], [7.76, 4.58, 9.23], [12.23, 7.15, 10.08], [10.0, 5.85, 11.0], [7.78, 4.56, 12.0], [12.16, 7.1, 12.65], [10.02, 5.79, 13.91], [12.22, 6.98, 15.17], [7.83, 4.45, 15.83], [10.05, 5.72, 16.82], [12.29, 7.01, 17.74], [7.83, 4.42, 18.59], [10.06, 5.7, 19.51], [12.29, 6.98, 20.42], [7.84, 4.4, 21.32], [10.07, 5.68, 22.25], [12.3, 6.96, 23.15], [7.85, 4.39, 24.04], [10.08, 5.66, 24.97], [5.57, 3.22, 13.91]], "top_of_the_easiest_route_A": [[3.34, 1.93, 0.01], [1.06, 0.78, 1.22], [5.52, 3.34, 1.92], [5.62, 3.09, 25.91], [1.17, 0.51, 26.6], [5.57, 5.79, 0.01], [3.29, 4.64, 1.22], [7.74, 7.2, 1.92], [7.85, 6.95, 25.91], [3.4, 4.37, 26.6], [7.8, 1.93, 0.01], [5.51, 0.78, 1.22], [9.97, 3.34, 1.92], [10.08, 3.09, 25.91], [5.63, 0.51, 26.6], [10.03, 5.79, 0.01], [7.74, 4.64, 1.22], [12.2, 7.2, 1.92], [12.31, 6.95, 25.91], [7.85, 4.37, 26.6], [3.3, 2.07, 2.86], [1.1, 0.78, 3.79], [5.56, 3.36, 4.68], [3.35, 2.07, 5.59], [1.14, 0.79, 6.5], [5.6, 3.36, 7.42], [3.39, 2.08, 8.35], [1.18, 0.8, 9.24], [5.66, 3.38, 10.12], [3.48, 2.11, 11.13], [1.18, 0.78, 11.9], [5.84, 3.44, 12.78], [4.65, 2.6, 14.7], [3.33, 1.82, 16.88], [5.49, 3.07, 17.65], [1.06, 0.49, 18.56], [3.3, 1.79, 19.5], [5.54, 3.08, 20.4], [1.1, 0.5, 21.29], [3.34, 1.79, 22.23], [5.58, 3.08, 23.14], [1.14, 0.51, 24.03], [3.38, 1.79, 24.96], [5.53, 5.93, 2.86], [3.32, 4.64, 3.79], [7.79, 7.21, 4.68], [5.57, 5.93, 5.59], [3.36, 4.64, 6.51], [7.83, 7.22, 7.41], [5.61, 5.94, 8.33], [3.4, 4.64, 9.25], [7.86, 7.2, 10.13], [5.65, 5.94, 11.06], [3.45, 4.63, 12.02], [7.86, 7.31, 12.68], [5.52, 5.74, 13.88], [7.91, 6.7, 15.06], [3.22, 4.39, 15.87], [5.48, 5.56, 16.7], [7.72, 6.92, 17.68], [3.28, 4.37, 18.61], [5.53, 5.64, 19.48], [7.77, 6.93, 20.4], [3.33, 4.36, 21.32], [5.57, 5.64, 22.23], [7.8, 6.94, 23.13], [3.36, 4.37, 24.04], [5.61, 5.65, 24.96], [7.76, 2.07, 2.86], [5.55, 0.78, 3.79], [10.01, 3.36, 4.68], [7.8, 2.07, 5.59], [5.58, 0.78, 6.51], [10.06, 3.36, 7.41], [7.84, 2.07, 8.33], [5.62, 0.79, 9.25], [10.08, 3.37, 10.13], [7.88, 2.08, 11.04], [5.64, 0.82, 12.0], [10.16, 3.27, 12.67], [7.72, 1.93, 13.88], [9.84, 3.38, 15.1], [5.5, 0.46, 15.86], [7.64, 1.82, 16.7], [9.94, 3.06, 17.68], [5.53, 0.49, 18.61], [7.75, 1.8, 19.48], [10.0, 3.08, 20.4], [5.56, 0.5, 21.32], [7.8, 1.79, 22.23], [10.04, 3.07, 23.13], [5.59, 0.51, 24.03], [7.84, 1.79, 24.96], [9.99, 5.93, 2.86], [7.78, 4.64, 3.79], [12.24, 7.22, 4.68], [10.03, 5.93, 5.59], [7.81, 4.64, 6.51], [12.28, 7.22, 7.42], [10.07, 5.94, 8.33], [7.86, 4.66, 9.24], [12.3, 7.2, 10.12], [10.11, 5.94, 11.1], [7.94, 4.68, 12.05], [12.36, 7.24, 12.7], [10.07, 5.79, 13.97], [12.12, 6.91, 15.11], [7.56, 4.29, 15.74], [9.98, 5.66, 16.87], [12.24, 6.96, 17.7], [7.74, 4.36, 18.58], [9.99, 5.65, 19.5], [12.23, 6.93, 20.41], [7.79, 4.36, 21.31], [10.03, 5.65, 22.24], [12.27, 6.94, 23.13], [7.82, 4.37, 24.04], [10.06, 5.65, 24.95], [1.23, 0.65, 15.23]]}, "run_times": ["search for forms and paths on the learned potential PET-MAD, 24 runs (119 to 129 atoms): 1 to 5,602 s each on 8 vCPUs (AMD EPYC 9755).", "search for forms and paths on the learned potential PET-MAD, 2 runs (119 to 121 atoms): 2,708 to 6,261 s each on 16 vCPUs (AMD EPYC 9755).", "force constants on the learned potential PET-MAD, from which DFT's optimiser starts, 17 runs (119 to 121 atoms): 37 to 251 s each on 8 vCPUs (AMD EPYC 9755).", "r²SCAN relaxations of forms, paths and saddles in the DFT code, 24 runs (119 to 121 atoms): 13 to 194 s each on one H100.", "r²SCAN single point, with a search for lower electronic states, in the DFT code, 20 runs (119 to 128 atoms): 34 to 53 s each on one H100.", "PBEsol stresses of the perfect crystal, for its lattice, in the DFT code (1 atoms): 5 s on 16 vCPUs (AMD EPYC).", "PBEsol single point, with a search for lower electronic states, in the DFT code, 12 runs (119 to 128 atoms): 20 to 25 s each on one H100.", "RPBE stresses of the perfect crystal, for its lattice, in the DFT code (1 atoms): 4 s on 16 vCPUs (AMD EPYC).", "RPBE single point, with a search for lower electronic states, in the DFT code, 12 runs (119 to 128 atoms): 16 to 24 s each on one H100.", "r²SCAN single point, with a search for lower electronic states, in the DFT code, 2 runs (120 to 128 atoms): 265 to 537 s each on 16 vCPUs (AMD EPYC).", "PBEsol single point, with a search for lower electronic states, in the DFT code, 2 runs (120 to 128 atoms): 143 to 201 s each on 16 vCPUs (AMD EPYC).", "RPBE single point, with a search for lower electronic states, in the DFT code, 2 runs (120 to 128 atoms): 108 to 193 s each on 16 vCPUs (AMD EPYC).", "r²SCAN relaxations of forms, paths and saddles in the DFT code, 5 runs (127 to 128 atoms): 685 to 1,837 s each on 8 vCPUs (AMD EPYC 9755)."]}